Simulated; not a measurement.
{"fragment": "SiH3CH3", "formula": "SiCH6", "covered_by": "Mo*, 24 in the cell, or 17.7 a nm²", "face": "Mo₃Si(110)", "about": "Part of a network of reactions for the thermal atomic layer deposition of Mo3Si on itself. The slab was cut from the crystal at rev-vdW-DF2's lattice (a = 4.891 Å), and is 6.7 Å thick, with its lowest 44% of atoms held and Si outermost. In rev-vdW-DF2 it had the lowest surface energy of 15 endings of 5 low-index faces that aren't polar, each in its smallest cell, at chemical potentials midway between those of the film's equilibria with its two neighbouring solids. In rev-vdW-DF2's tests of this slab with Cl, CO and an adatom, a finer k-mesh than the energies' moved an energy of adsorption by up to 0.008 eV (0.5%), a wider cell (where the site was the same) by 0.005 eV (0.3%), and more held layers by 0.05 eV (3.1%), where the percentages are of those energies' mean size.", "method": "Plane-wave PAW DFT in our DFT code. rev-vdW-DF2 made the structures and vibrations, from starts that learned potentials proposed, and r²SCAN+rVV10, optB88-vdW and RPBE are single points on those structures. optB88-vdW is close kin to rev-vdW-DF2, so their agreement shows little. RPBE has no dispersion, so it binds large fragments too weakly, to the slab and to each other. A star marks what is adsorbed. Energies are electronic, with no zero-point energy unless they say so. PET-MAD ran with D3 dispersion. The slab is Mo48Si24, with its lowest 32 atoms held, in a cell of 1.35 nm² by 27.5 Å, with a dipole correction. Its k-mesh is 2×2 shifted for structures and 3×3 shifted for energies, which are extrapolated from a Gaussian smearing of 0.2 eV. Each energy had a search for lower electronic states. rev-vdW-DF2's also tested for a magnet, and the other methods have spin only where it found one. In a bond or a structure the slab's atoms are marked (s) and the layer's (l), and z is from the slab's highest atom under the layer alone. Atoms count as bonded within 1.22 times the sum of their covalent radii plus 0.1 Å, and hollows of different stacking aren't told apart. The layer serves as the surface. Its atoms stay near their places in the lowest arrangement found in which all touch the slab, and none of the slab's moves by over about 1.8 Å. Each energy is taken against that layer alone. Whatever the equation names is added to the whole layer. Whether such a layer would form, or last at a process's temperature, isn't tested here.", "the_layer_alone_in_rev-vdW-DF2": {"copies_by_their_bonds": {"Mo to 3 Mo and 3 Si": 8, "Mo to 2 Mo and 2 Si": 8, "Mo to 1 Si": 8}, "contacts_of_bonding_length_between_copies": {"Mo–Mo": 80}}, "known_errors": ["Against 9 binding energies of H, O and small molecules on Ru, Rh and Ir, derived from measurements, the mean absolute error was 0.33 eV (29% of the mean size) in rev-vdW-DF2, 0.49 (43%) in r²SCAN+rVV10, 0.33 (29%) in optB88-vdW and 0.29 (25%) in RPBE. In rev-vdW-DF2, all of them were too strong. RPBE's error is mostly that of NH₃ and two alkanes, which it binds too weakly or not at all. In rev-vdW-DF2, 7 differences between them of over 0.2 eV (0.61 on average) were 25% off, and 100% had the right sign. So rev-vdW-DF2 missed our pass mark (0.2 eV and 25%, with differences under 50% off and 85% right in sign). Trends between faces are barely tested. No measured case had a halogen, a precursor or a large ligand, or was on Mo or a compound.", "That check is of clean faces. Among spectators only two values were checked, water's binding among O on Ru and CO's barrier to burning among O on Rh (with 0.44 of a layer, against the measured 0.5), and the mean absolute error was 0.18 eV (20% of the mean size) in rev-vdW-DF2, 0.33 (37%) in r²SCAN+rVV10, 0.18 (21%) in optB88-vdW and 0.27 (30%) in RPBE. These are too few for a pass.", "A lower arrangement may exist. A fragment that is no step's reactant has seldom had such a start.", "Of 161 random states and tops on covered faces, a search twice as long from another seed found one lower by over 0.1 eV for 29 (18%), by 1.12 eV at most, and only a higher one for 25. It found one for 1 of the 2 that had none.", "In 14 random cases with no spin in the narrower cells, VASP's r²SCAN+rVV10 gave the saddles' heights over their two ends within 0.008 eV of this program's on average (1.0% of their mean size), and 0.04 eV at worst."], "search": "The learned potential PET-MAD relaxed 40 starts, and then 16 changes to the lowest. The starts brought the free molecule down onto the layer, and as that could bond its centre to the surface, 24 more were docked. Another learned potential relaxed the lowest again, with more starts. DFT relaxed 4 of the proposed structures.", "outcome": "No minimum was found in which it and the layer both stay whole. In rev-vdW-DF2 the lowest of the starts that broke gave SiH2CH3* + H*.", "run_times": ["a search for a fragment's layers with the learned potential PET-MAD (100 atoms): 3,486 s on 16 vCPUs (AMD EPYC).", "anneals by molecular dynamics, and relaxations with a learned potential, and not DFT (96 atoms): 92 s on one shared H100.", "relaxations with a learned potential, and not DFT, 2 runs (96 to 104 atoms): 1 to 28 s each on one shared H100.", "rev-vdW-DF2 relaxation of a slab in our DFT code, 8 runs (96 to 104 atoms): 214 to 1,638 s each on 16 vCPUs (AMD EPYC, Intel Xeon).", "rev-vdW-DF2 single point on a slab in our DFT code, with a search for lower electronic states, 3 runs (96 atoms): 47 to 643 s each on 16 vCPUs (AMD EPYC, Intel Xeon).", "a search for a fragment's poses with the learned potential PET-MAD (104 atoms): 681 s on 16 vCPUs (AMD EPYC).", "r²SCAN+rVV10 single point on a slab in our DFT code, with a search for lower electronic states (96 atoms): 383 s on 16 vCPUs (Intel Xeon).", "optB88-vdW single point on a slab in our DFT code, with a search for lower electronic states (96 atoms): 114 s on 16 vCPUs (Intel Xeon).", "RPBE single point on a slab in our DFT code, with a search for lower electronic states (96 atoms): 61 s on 16 vCPUs (AMD EPYC)."]}